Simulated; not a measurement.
{"material": "amorphous Nb₃₉Ti₃₄Hf₂₇ oxide", "family": "optical oxide films and glasses", "design": {"base": "Ti", "second": "Nb", "second_percent": 39, "third": "Hf", "third_percent": 27, "fourth": null, "fourth_percent": 0}, "nominal_atomic_percent": {"Hf": 8.45, "Nb": 12.21, "O": 68.7, "Ti": 10.64}, "method": "One cell of this glass, which learned potentials quenched from the melt and DFT then relaxed. One cell's values scatter about the glass's. Springs kept the hot anions from pairing. So fast a quench leaves more disorder than a real glass has, and the composition may really crystallise or unmix. VASP then calculated the cells in r²SCAN+rVV10 at one k-point, without spin. A cell counts as relaxed if no force is over 0.15 eV/Å. A learned potential proposes how the ions follow a strain or a field, and directions in which it slides are pinned. That can leave one cell's modulus a fifth too high. The moduli are Voigt's averages, an upper bound. Neighbours are counted within 1.32 times the cation's usual distance to its three nearest anions, and their means are over the cations. The mean bond length averages each kind of bond's median. The formation energy is from the elements' crystals and molecules, whose runs had their own cutoff and k-meshes, with no correction. The electrons' responses are plain r²SCAN's. The spectrum is of independent electrons on a finer mesh, with the empty bands raised by HSE06's shift. Tauc's line is fitted where α is 30,000 to 200,000 per cm, and no gap is given where it ends well below the cells' lowest transitions. The index is at 633 nm, from ε∞ in a finite field, with that spectrum's dispersion.", "check_against_measurements": {"summary": "Against measurements on dense films and bulk glasses of oxides and oxynitrides, this method's mean error, and its root-mean-square error in a change, were: density 1% low and 5% (45 cases); Young's modulus 18% low and 21% (29 cases); index 1% high and 3% (34 cases); dielectric constant κ 3% low and 37% (76 cases); Tauc gap 13% low and 23% (31 cases, and 1 with no value). Over amorphous materials of all sorts, they were 1% high and 2% for 50 bond lengths, and 1% high and 13% for 53 coordination numbers. No formation energy or thermal conductivity was compared.", "properties": {"density": {"bar": "met", "least_change_taken_as_resolved": "12%"}, "Young's modulus": {"bar": "missed, with an error in a change of 21% (23% among films), against a bar of 11% and 64% for predicting no change", "least_change_taken_as_resolved": "26%"}, "refractive index": {"bar": "missed, with an error in a change of 4.1% among films, against a bar of 3.5% and 19% for predicting no change", "least_change_taken_as_resolved": "7%"}, "dielectric constant κ": {"bar": "missed, with an error in a change of 37% (45% among films), against a bar of 15% and 90% for predicting no change", "least_change_taken_as_resolved": "57%"}, "Tauc gap": {"bar": "missed, with an error in a change of 23%, against a bar of 9% and 39% for predicting no change", "least_change_taken_as_resolved": "26%"}, "mean bond length": {"bar": "missed, with an error in a change of 2.7% among films, against a bar of 2% and 22% for predicting no change", "least_change_taken_as_resolved": "4%"}, "mean coordination number": {"bar": "missed, with an error in a change of 13% (15% among films), against a bar of 10% and 69% for predicting no change", "least_change_taken_as_resolved": "17%"}}}, "atoms_in_the_cell": {"Hf": 8, "Nb": 12, "O": 68, "Ti": 11}, "density_g_per_cm3": 5.71, "youngs_modulus_gpa": 110.181, "mean_coordination": 5.968, "mean_bond_length_angstrom": 2.006, "formation_energy_ev_per_atom": -3.212, "static_dielectric_constant": 27.027, "refractive_index": 2.284, "tauc_gap_ev": 3.905, "bulk_modulus_gpa": 105.265, "shear_modulus_gpa": 41.56, "electronic_dielectric_constant": 4.952, "hse06_gap_between_levels_at_gamma_ev": 3.971, "failures": [], "structure_from_the_learned_potential": {"cubic_cell_side_angstrom": 10.711, "positions_angstrom": {"Hf": [[10.209, 4.191, 8.601], [10.533, 7.934, 9.19], [8.728, 6.936, 6.702], [2.668, 8.402, 7.51], [2.863, 5.274, 8.253], [1.672, 5.763, 0.872], [8.873, 0.469, 6.69], [4.949, 4.831, 10.71]], "Nb": [[8.136, 3.524, 5.518], [0.972, 3.379, 5.7], [0.816, 9.979, 5.167], [0.896, 6.726, 4.379], [7.985, 5.351, 2.294], [2.078, 2.752, 10.179], [3.208, 3.24, 2.478], [4.412, 0.131, 8.295], [7.4, 2.123, 9.461], [4.094, 7.327, 2.507], [5.178, 0.029, 2.838], [4.505, 2.406, 5.631]], "O": [[1.203, 4.38, 7.364], [9.767, 3.399, 6.73], [4.194, 9.062, 3.17], [1.551, 7.025, 8.478], [6.153, 6.988, 2.936], [10.114, 6.25, 5.394], [4.215, 4.373, 6.705], [6.894, 0.927, 2.806], [10.123, 3.549, 4.375], [1.809, 4.989, 5.128], [7.69, 1.891, 7.608], [4.77, 0.878, 4.664], [3.786, 3.173, 0.565], [5.733, 0.388, 9.436], [6.687, 7.35, 7.25], [7.662, 4.988, 6.875], [8.787, 3.337, 9.694], [2.801, 0.791, 9.181], [6.291, 3.152, 5.588], [9.528, 10.232, 4.833], [0.979, 9.551, 1.22], [6.028, 3.208, 9.883], [9.609, 6.123, 8.49], [0.218, 0.993, 6.3], [6.866, 8.83, 9.946], [5.024, 7.166, 0.611], [2.529, 2.399, 5.981], [7.832, 7.779, 5.019], [9.813, 1.573, 2.553], [9.425, 8.926, 10.668], [0.994, 4.54, 9.922], [0.667, 2.237, 8.913], [1.634, 2.83, 3.6], [3.226, 3.383, 8.899], [0.804, 5.776, 2.786], [0.264, 8.352, 3.53], [1.486, 3.65, 1.362], [3.566, 6.699, 6.884], [0.181, 7.036, 0.397], [7.977, 0.814, 0.035], [2.591, 7.513, 1.483], [1.815, 1.191, 0.654], [7.791, 4.666, 4.036], [6.295, 9.445, 1.579], [5.498, 6.093, 5.287], [1.77, 10.705, 3.973], [4.802, 1.654, 7.32], [9.684, 8.495, 7.432], [3.711, 5.161, 1.977], [8.338, 1.679, 5.02], [2.041, 10.266, 6.884], [5.216, 5.516, 8.793], [7.283, 9.976, 6.834], [8.698, 7.096, 2.258], [6.648, 4.928, 1.135], [1.195, 9.527, 9.204], [4.626, 9.397, 6.862], [3.165, 5.748, 10.202], [4.096, 3.801, 4.143], [6.384, 9.575, 4.231], [3.823, 9.015, 9.263], [9.808, 0.228, 8.435], [4.009, 10.133, 0.894], [9.404, 4.282, 1.785], [4.129, 1.599, 2.443], [1.525, 8.161, 5.731], [3.066, 6.808, 4.07], [8.736, 9.621, 2.328]], "Ti": [[10.398, 8.465, 1.64], [6.272, 8.847, 6.042], [7.865, 9.788, 0.441], [0.836, 0.511, 8.147], [2.326, 10.273, 0.118], [5.201, 8.817, 10.655], [7.381, 8.236, 3.296], [3.854, 5.481, 5.2], [5.897, 5.643, 7.107], [8.614, 0.546, 3.413], [10.682, 3.158, 2.669]]}}, "structure_relaxed_by_dft": {"cubic_cell_side_angstrom": 10.653, "positions_angstrom": {"Hf": [[10.154, 4.222, 8.531], [10.487, 7.935, 9.143], [8.683, 6.947, 6.672], [2.664, 8.382, 7.436], [2.822, 5.27, 8.194], [1.698, 5.761, 0.84], [8.801, 0.439, 6.664], [4.939, 4.776, 10.561]], "Nb": [[8.165, 3.529, 5.507], [0.954, 3.274, 5.666], [0.772, 9.92, 5.104], [0.878, 6.671, 4.381], [7.861, 5.341, 2.284], [2.088, 2.739, 10.114], [3.162, 3.195, 2.501], [4.435, 0.124, 8.326], [7.412, 2.095, 9.443], [4.104, 7.212, 2.442], [5.103, 10.629, 2.83], [4.51, 2.449, 5.651]], "O": [[1.202, 4.351, 7.276], [9.747, 3.282, 6.716], [4.221, 8.948, 3.239], [1.564, 7.029, 8.462], [6.161, 6.878, 2.895], [10.043, 6.164, 5.381], [4.078, 4.342, 6.64], [6.782, 0.914, 2.676], [10.021, 3.511, 4.361], [1.769, 4.932, 5.039], [7.64, 1.837, 7.603], [4.884, 0.976, 4.637], [3.779, 3.17, 0.611], [5.76, 0.427, 9.458], [6.658, 7.213, 7.138], [7.831, 4.968, 6.878], [8.782, 3.343, 9.649], [2.807, 0.821, 9.151], [6.224, 3.442, 5.886], [9.412, 10.228, 4.795], [0.966, 9.516, 1.283], [6.013, 3.179, 9.773], [9.578, 6.162, 8.472], [0.198, 1.022, 6.23], [6.84, 8.779, 9.85], [5.078, 7.045, 0.569], [2.552, 2.336, 5.938], [7.829, 7.732, 4.948], [9.69, 1.557, 2.549], [9.382, 8.885, 10.622], [1.047, 4.559, 9.811], [0.679, 2.261, 8.847], [1.564, 2.805, 3.601], [3.29, 3.391, 8.887], [0.77, 5.851, 2.72], [0.203, 8.344, 3.572], [1.441, 3.648, 1.34], [3.424, 6.663, 6.753], [0.216, 7.033, 0.387], [8.013, 0.818, 0.094], [2.665, 7.565, 1.373], [1.8, 1.202, 0.677], [7.695, 4.595, 4.008], [6.273, 9.3, 1.571], [5.449, 6.044, 5.252], [1.759, 10.648, 3.931], [4.795, 1.602, 7.296], [9.7, 8.519, 7.34], [3.636, 5.187, 1.984], [8.099, 1.688, 5.014], [1.985, 10.216, 6.835], [5.194, 5.44, 8.614], [7.239, 9.847, 6.834], [8.654, 7.061, 2.201], [6.584, 4.823, 1.109], [1.206, 9.526, 9.208], [4.588, 9.334, 6.834], [3.195, 5.75, 10.123], [4.108, 3.775, 4.099], [6.409, 9.559, 4.206], [3.819, 8.974, 9.228], [9.754, 0.257, 8.411], [4.024, 10.084, 0.925], [9.324, 4.283, 1.805], [3.947, 1.522, 2.503], [1.496, 8.118, 5.689], [3.018, 6.79, 4.008], [8.68, 9.575, 2.316]], "Ti": [[10.334, 8.392, 1.683], [6.217, 8.729, 6.025], [7.834, 9.734, 0.437], [0.842, 0.522, 8.117], [2.302, 10.207, 0.183], [5.205, 8.717, 10.6], [7.354, 8.2, 3.25], [3.761, 5.503, 5.171], [5.932, 5.336, 6.947], [8.466, 0.545, 3.393], [10.569, 3.134, 2.616]]}}, "run_times": ["melt and quench on the learned potential PET-MAD-S 1.6 (with VASP's single points, to correct its pressure), 6 runs (96 to 99 atoms): 4,082 to 7,681 s each on 4 vCPUs (AMD EPYC, Intel Xeon).", "r²SCAN+rVV10 relaxation in VASP, 6 runs (96 to 99 atoms): 640 to 5,056 s each on 16 vCPUs (AMD EPYC, Intel Xeon).", "r²SCAN response to a field in VASP, 4 runs (99 atoms): 1,629 to 3,220 s each on 16 vCPUs (AMD EPYC, Intel Xeon).", "r²SCAN+rVV10 force constants in VASP, 4 runs (99 atoms): 786 to 1,015 s each on 16 vCPUs (AMD EPYC).", "r²SCAN+rVV10 elastic constants in VASP, 6 runs (96 to 99 atoms): 1,270 to 1,962 s each on 16 vCPUs (AMD EPYC, Intel Xeon).", "HSE06 levels in VASP, 4 runs (99 atoms): 250 to 388 s each on 16 vCPUs (AMD EPYC, Intel Xeon).", "r²SCAN optical spectrum in VASP, 4 runs (99 atoms): 820 to 1,498 s each on 16 vCPUs (AMD EPYC, Intel Xeon).", "r²SCAN response to a field in VASP (again, by damped steps, as the Born charges had missed their sum rule) (99 atoms): 5,190 s on 16 vCPUs (AMD EPYC)."]}